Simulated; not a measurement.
{"formula": "Y5Au2Te2", "space_group": "Cmce", "property": "relaxed structure and formation energy", "method": {"name": "r²SCAN+rVV10", "program": "our DFT code", "known_error": "On compounds with a large volume per atom in our tests, it missed measured formation enthalpies by 0.06 eV per atom and volumes by 1.7% on average. Its competing phases and elements may have used any of our builds. Put on one zero, their energies agreed within 0.13 meV per atom in nine of ten, but about one magnetic run in fifty ended in another state."}, "notes": ["A learned potential took the relaxation's first steps, and DFT finished it. No distortion of lower symmetry was looked for, except any that an order of spins or orbitals brings, so the crystal may be unstable against one.", "The values with spin–orbit coupling rest on a further run, with no atom moved and the spins started along c. All the others leave it out. In our tests on six compounds, our DFT code and VASP differed by 0.01 eV per atom on average in the coupling's effect on the formation energy.", "The hull is built from a list of measured and predicted phases of these elements, in the same method. Most of those were relaxed by a learned potential and then loosely by DFT, which in a few left the potential's cell as it was.", "In our tests the cohesive energies of 22 transition metals missed by 0.4 eV per atom on average, and a compound carries its elements' errors in proportion.", "The states at the Fermi level are averaged over about 0.1 eV.", "A label such as Y1 counts that element's sites, in the structure's order.", "The formation energy is relative to hcp Y (ferromagnetic in r²SCAN+rVV10, unlike the real metal; the moments lower that metal by about 40 meV per Y atom), fcc Au and trigonal Te.", "Our list of phases has no other structure of this formula, so none was compared."], "caution": "Some of these results are doubtful; see the notes after them.", "structure": {"cell": {"a": 15.379, "b": 7.957, "c": 7.898}, "sites": [["Y", "4a", 0, 0, 0], ["Y", "16g", 0.1232, 0.1621, 0.3403], ["Au", "8f", 0, 0.1355, 0.6336], ["Te", "8d", 0.206, 0, 0]], "relaxed_in": "r²SCAN+rVV10", "before_relaxation": {"source": "a calculated one from the Alexandria database", "space_group": "Cmce", "cell": {"a": 15.455, "b": 8.022, "c": 7.954}, "sites": [["Y", "4a", 0, 0, 0], ["Y", "16g", 0.1242, 0.1625, 0.3401], ["Au", "8f", 0, 0.1356, 0.6332], ["Te", "8d", 0.2058, 0, 0]]}}, "values": {"formation_energy_eV_per_atom": -1.158, "energy_above_hull_meV_per_atom": 0, "cohesive_energy_eV_per_atom": 4.97, "band_gap_eV": 0.0, "states_at_fermi_level_per_eV_per_atom": 0.66, "unenhanced_sommerfeld_coefficient_mJ_per_K2_per_mol_of_atoms": 1.56, "density_g_per_cm3": 7.52, "volume_Å3_per_atom": 26.84, "magnetic_order": "ferromagnetic", "kind_of_order_is_decided_in_this_method": false, "net_moment_μB_per_formula_unit": 0.82, "formation_energy_with_spin_orbit_eV_per_atom": -1.183, "band_gap_with_spin_orbit_eV": 0.0, "states_at_fermi_level_with_spin_orbit_per_eV_per_atom": 0.7, "dimensions_of_bonding": 3, "is_polar": false, "nearest_neighbours_Å": {"Y–Au": 2.97, "Y–Te": 3.17}, "neighbours": {"Y1": "4 Au at 3.09 Å, 2 Te at 3.17 Å and 8 Y (4 at 3.52 and 4 at 3.53 Å)", "Y2": "3 Au (1 at 2.97, 1 at 3.00 and 1 at 3.04 Å), 3 Te (1 at 3.19, 1 at 3.23 and 1 at 3.24 Å) and 3 Y (1 at 3.52, 1 at 3.53 and 1 at 3.61 Å)", "Au": "8 Y at 2.97 to 3.09 Å and 1 Au at 3.02 Å", "Te": "7 Y at 3.17 to 3.24 Å"}, "lowest_mixture_of_other_formulas": [{"formula": "Y6AuTe5", "space_group": "C2/m", "share_of_atoms": 0.533, "formation_energy_eV_per_atom": -1.502, "structure_is_from": "Alexandria"}, {"formula": "Y2Au", "space_group": "Pnma", "share_of_atoms": 0.333, "formation_energy_eV_per_atom": -0.695, "structure_is_from": "the Materials Project"}, {"formula": "YAu", "space_group": "Cmcm", "share_of_atoms": 0.133, "formation_energy_eV_per_atom": -0.939, "structure_is_from": "the Materials Project"}], "energy_above_that_mixture_meV_per_atom": 0}, "notes_on_the_results": {"notes": ["Through its 2 Te, Y1 shares corners with 12 Y (Y–Te–Y 67 to 146°). Through its 3 Te, Y2 shares edges with 2 Y, and corners with 14 Y (Y–Te–Y 67 to 146°). That count leaves out Au.", "The relaxed crystal is itself among the listed phases, one from Alexandria.", "The magnetic order is undecided, since the lowest states are too close to rank with confidence. DFT often gives a metal weak moments that the real one lacks, so this one's may not be real."]}, "run_times": {"relaxation_and_ground_state": ["The learned potential PET-MAD, first guess at the structure, which DFT may not use (18 atoms): 12 s on 4 vCPUs (Intel Xeon).", "Our DFT code, r²SCAN+rVV10 single point (18 atoms, 16 k-points, spin-polarised): 34 s on 4 vCPUs (Intel Xeon).", "Our DFT code, r²SCAN+rVV10 single point, 9 runs (18 atoms): from 5 s (90 k-points, light settings) to 45 s (90 k-points, spin-polarised, light settings) on 16 vCPUs, summing to 3.3 min.", "Our DFT code, r²SCAN+rVV10 relaxation (18 atoms, 90 k-points, 5 steps): 16 s on 16 vCPUs (AMD EPYC).", "Our DFT code, r²SCAN+rVV10 single point with band energies (18 atoms, 200 k-points, bands at 95 k-points, spin-polarised): 60 s on 16 vCPUs (AMD EPYC).", "Our DFT code, r²SCAN+rVV10 single point with density of states (18 atoms, 36 k-points, 288-point k-mesh for the density of states, spin-polarised): 44 s on 16 vCPUs (Intel Xeon).", "Our DFT code, r²SCAN+rVV10+SOC single point with density of states (18 atoms, 36 k-points, 288-point k-mesh for the density of states): 76 s on 16 vCPUs (AMD EPYC).", "Together these used 1.8 vCPU-hours."]}}